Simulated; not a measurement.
{"material": "amorphous Si₀.₈Al₀.₂O₁.₆₃N₀.₁₈ on Si", "family": "amorphous insulators on silicon, germanium and other cubic channels", "design": {"channel": "Si", "host": "Si", "guest": "Al", "share": 0.2, "nitrogen": 0.1}, "what": "band alignment of amorphous Si₀.₈Al₀.₂O₁.₆₃N₀.₁₈ and Si(001), as the mean of 10 stacks", "method": "A stack is periodic, with two abrupt interfaces on Si(001), and has no native oxide, interlayer, hydrogen or fixed charge. The insulator has just enough extra anions to take the electrons of the faces' cut bonds. The insulator was melted and quenched between the faces by the learned potential PET-MAD, with every mass set to 25 u, under restraints that keep the channel whole, its back bonds free of anions, the anions apart and the film unpolarised. Then r²SCAN relaxed it for up to about eight steps at one k-point, with the channel's inner planes held, and lined up the two sides by the potentials at their atoms. The insulator's edges are medians over 6 cells of the glass alone, which PET-MAD quenched and r²SCAN relaxed. They are from PBE0 with 1/ε∞ of exact exchange, in one snapshot of PET-MAD's zero-point and 300 K vibrations. The channel's edges are HSE06's at r²SCAN's lattice, with the valence edge raised as spin–orbit coupling raises r²SCAN's. The code is our DFT code, but for the channel's lattice and spin–orbit shift and the glass's ε∞, which are VASP's. The optical permittivity is from r²SCAN in VASP.", "check_against_measurements": {"summary": "This method failed its check, against internal photoemission from one group on 12 channels and photoemission from seven groups on silicon. Between channels, a change in the insulator's conduction edge over the channel's valence edge was 0.68 eV off (root mean square), where 0.5 was allowed and predicting no change gives 0.70. A change of insulator was 0.69 eV off for electrons, against 0.64, and 0.87 for holes, against 0.92. Without silica, both were about twice as far off as predicting no change. Against internal photoemission, the conduction edges of insulators other than silica lay 0.5 eV too low on silicon, on average, and 0.5 eV too high on germanium. Barriers for holes were 0.7 eV too high on average, and Al₂O₃'s and HfO₂'s on silicon 0.9 to 2.3 eV too high. Nine of the alloy channels weren't compared, SiGe among them. The channel's gap, which the barrier for electrons subtracts, is unchecked, as are the density, the permittivity and the bonds.", "properties": {}}, "caveats": ["The potential feels no long-range field, and it sets where the ions near the interface end up, and so the interface's dipole. Melting eight pairs again in r²SCAN moved their mean barriers by up to 0.7 eV, and the standard errors leave that out.", "A stack has a gap if r²SCAN gives it over 0.3 eV at its one k-point. The others are averaged in, and the mean is unsound if they are the majority.", "By our own rule, a cell is partly crystallised if its cations' strongest Bragg peak is over half a perfect crystal's. Glassy ones have 0.15 to 0.4 of it, and some lie between.", "The hybrid's gaps of these glasses can miss those of real films by about 2 eV either way. Silica's is 9.9 eV against a measured 8.9 (Afanas'ev and Stesmans, 2000)."], "against_photoemission": "This very pair wasn't compared. In the check's SiO₂ on Si, the insulator's conduction edge over the channel's valence edge is 0.11 eV below the median of 3 series of measurements (whose values span 0.2 eV), and the barrier for holes is 1.13 eV above the median of 5 series of measurements (whose values span 0.5 eV). Nitrogen moves the valence edge, and this design may miss by another amount.", "percent_of_stacks_with_a_gap": 70.0, "channel_gap_ev": 1.117, "values": {"electron_barrier_ev": 2.473, "hole_barrier_ev": 4.635, "insulator_gap_ev": 8.224, "density_g_cm3": 2.386, "optical_permittivity": 2.345}, "standard_errors_of_sampling": {"electron_barrier_ev": 0.299, "hole_barrier_ev": 0.358, "insulator_gap_ev": 0.168, "density_g_cm3": 0.049, "optical_permittivity": 0.035}, "standard_deviation_between_stacks_ev": 0.922, "with_the_glass_edges_from": {"r2scan": {"electron_barrier_ev": 1.529, "hole_barrier_ev": 2.402}, "hse06": {"electron_barrier_ev": 1.761, "hole_barrier_ev": 3.155}, "dielectric_dependent_pbe0_at_rest": {"electron_barrier_ev": 2.712, "hole_barrier_ev": 4.617}}, "partly_crystallised_but_counted_with_the_rest": {"stacks": "0 of 10", "cells_of_the_glass": "0 of 6"}, "definitions": "The barrier for holes is the channel's valence edge less the insulator's, and that for electrons is the insulator's conduction edge less the channel's. By our own rule, the glass's valence edge passes over one filled level for every 20 anions, which in oxides usually puts it 0.2 to 0.7 eV under the highest, and with nitrogen can put it further. Its conduction edge passes over up to as many empty levels that are spread over fewer than ten atoms.", "run_times": ["r²SCAN and HSE06 on the channel's crystal in our DFT code (8 atoms): 26 s on 16 vCPUs (Intel Xeon).", "melt, quench and vibrations of the glass with PET-MAD, 6 runs (118 atoms): 1,769 to 3,896 s each on 4 vCPUs (AMD EPYC).", "r²SCAN relaxation of the glass in our DFT code, 6 runs (118 atoms): 90 to 330 s each on 16 vCPUs (AMD EPYC, Intel Xeon).", "levels of the glass in our DFT code, once with HSE06 and twice with dielectric-dependent PBE0, 6 runs (118 atoms): 316 to 517 s each on 16 vCPUs (AMD EPYC, Intel Xeon).", "melt and quench of the insulator on the channel with PET-MAD, 10 runs (230 atoms): 725 to 2,435 s each on 16 vCPUs (AMD EPYC, Intel Xeon).", "r²SCAN relaxation of the stack in our DFT code, 10 runs (230 atoms): 110 to 191 s each on 16 vCPUs (AMD EPYC, Intel Xeon)."]}